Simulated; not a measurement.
{"formula": "Ta4GaSi", "space_group": "P4/mcc", "property": "Bader charges", "method": {"name": "r²SCAN, with Bader's analysis of the density", "program": "our DFT code", "known_error": "In our tests on over 100 crystals, our DFT code's and VASP's mean charges of an element differed by 0.01 e in the median, and by about 0.3 e at most, in perchlorates, where our DFT code's match a calculation with all the electrons."}, "notes": ["A Bader charge is not an oxidation state: in a salt it's usually smaller, and in an alloy it also counts how the atoms share the space.", "Our own script averages the atoms' charges, and gives any maximum of the density on a bond between two like atoms of a non-metal or metalloid to those atoms.", "Electrons between the atoms, as in an electride, count as an atom's unless the density has a maximum there.", "The values leave out spin–orbit coupling."], "structure": {"cell": {"a": 6.221, "c": 5.08}, "sites": [["Ta", "8m", 0.1664, 0.3461, 0], ["Ga", "2a", 0, 0, 0.25], ["Si", "2c", 0.5, 0.5, 0.25]], "relaxed_in": "r²SCAN", "starting_structure": "a calculated one, made by putting other elements into a structure from the Materials Project or the Crystallography Open Database and relaxing it with the learned potential PET-OMat"}, "values": {"mean_charges_e": {"Ta": 0.64, "Ga": -1.14, "Si": -1.41}, "mean_basin_volumes_Å3": {"Ta": 16.5, "Ga": 16.3, "Si": 16.0}}, "ground_state": {"method": "r²SCAN", "program": "our DFT code", "energy_above_hull_meV_per_atom": 10, "magnetic_order": "none"}, "run_times": {"this_property": ["Our DFT code, r²SCAN single point with Bader charges (12 atoms, 432 k-points): 57 s on 4 vCPUs (AMD EPYC)."]}}